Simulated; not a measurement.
{"formula": "Ca2Fe2O5", "space_group": "Pbam", "property": "lattice thermal conductivity", "of": {"temperature_K": 300}, "method": {"name": "harmonic phonons by finite displacements in r²SCAN+U", "program": "Our DFT code for the forces and phonopy 4.13 for the interpolation, with our own scripts for the force constants and sums", "known_error": "In our tests of r²SCAN, 11 of 136 crystals with a measured structure had an imaginary mode, and in 7 crystals whose lowest mode was at 20i to 73i cm⁻¹, VASP's lay within 9 cm⁻¹ of it."}, "notes": ["Wavevectors q are in the reciprocal axes of the conventional cell.", "The remaining notes are on the crystal's structure and ground state.", "In our tests on oxides, the gap in r²SCAN with a U missed measured ones by 0.5 eV on average, and was about as often too wide as too narrow.", "r²SCAN+U can choose the wrong magnetic order, or give one to a crystal that really has none."], "caution": "Some of these results are doubtful; see the notes after them.", "values": {"conductivity_W_per_m_K": null}, "structure": {"cell": {"a": 5.365, "b": 10.072, "c": 3.967}, "sites": [["Ca", "4g", 0.2233, 0.1167, 0], ["Fe", "4h", 0.2469, 0.3614, 0.5], ["O", "2b", 0, 0, 0.5], ["O", "4g", 0.2208, 0.3832, 0], ["O", "4h", 0.0982, 0.6939, 0.5]], "relaxed_in": "r²SCAN+U (U = 2.5 eV on Fe)", "starting_structure": "a calculated one from the Alexandria database"}, "ground_state": {"method": "r²SCAN+U", "program": "our DFT code", "energy_above_hull_meV_per_atom": 40, "magnetic_order": "antiferromagnetic"}, "notes_on_the_results": {"notes": ["No conductivity was calculated, since the Boltzmann equation needs every phonon to be real.", "There are imaginary modes at 2 of the 8 wavevectors that were calculated. The lowest calculated mode is 82i cm⁻¹ at q = (0, 0, 1/2). It has 73% of its kinetic energy on O and 25% on Ca. O moves furthest. So the crystal would distort at 0 K, unless zero-point motion prevents it. Heat can make such a structure stable, which harmonic phonons can't show.", "The remaining notes are on the crystal's structure and ground state.", "The crystal lies 40 meV per atom above another structure of this formula, a measured one (COD 7229416) in space group Pnma."]}, "run_times": {"this_property": ["Our DFT code, r²SCAN+U single point, 79 runs (spin-polarised): from 25 s (36 atoms, 48 k-points) to 2.1 min (72 atoms, 24 k-points) on 16 vCPUs, summing to 84 min.", "Our DFT code, PBEsol+U single point (36 atoms, 24 k-points, spin-polarised): 41 s on 4 vCPUs (Intel Xeon).", "Our DFT code, PBEsol+U single point (36 atoms, 96 k-points, spin-polarised): 27 s on 16 vCPUs (Intel Xeon).", "Our DFT code, PBEsol+U relaxation (36 atoms, 24 k-points, spin-polarised, 7 steps): 24 s on 16 vCPUs (Intel Xeon).", "Our DFT code, PBEsol+U single point with band energies, 2 runs (36 atoms, 96 k-points, spin-polarised): 23 s (bands at 16 k-points) and 45 s (bands at 57 k-points) on 16 vCPUs (Intel Xeon).", "Our DFT code, PBEsol+U DFPT permittivity and Born charges with their ground state (36 atoms, 54 k-points, further k-points of its own for the field's response, spin-polarised): 3.1 min on 16 vCPUs (Intel Xeon).", "phonopy, phonon spectrum and thermal properties from given force constants (18 atoms): 4 s on 4 vCPUs (AMD EPYC).", "phonopy, phonon density of states from given force constants (18 atoms): 2 s on 4 vCPUs (AMD EPYC).", "Together these used 24 vCPU-hours."]}}